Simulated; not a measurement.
{"formula": "C6H5Cu2N5", "space_group": "P2_1/c", "property": "Bader charges", "method": {"name": "r²SCAN+rVV10, with Bader's analysis of the density", "program": "our DFT code", "known_error": "In our tests on over 100 crystals, our DFT code's and VASP's mean charges of an element differed by 0.01 e in the median, and by about 0.3 e at most, in perchlorates, where our DFT code's match a calculation with all the electrons."}, "notes": ["Sites are numbered by element in the order of the structure's list, and are given only where an element's atoms differ by 0.05 e or more.", "A Bader charge is not an oxidation state: in a salt it's usually smaller, and in an alloy it also counts how the atoms share the space.", "Our own script averages the atoms' charges, and gives any maximum of the density on a bond between two like atoms of a non-metal or metalloid to those atoms.", "The remaining notes are on the crystal's structure and ground state.", "The gap in r²SCAN+rVV10 is typically 20 to 30% too narrow, by our tests."], "values": {"mean_charges_e": {"Cu": 0.75, "C": 0.68, "N": -1.36, "H": 0.25}, "charges_of_unlike_sites_e": {"C1": 1.09, "C2": 0.68, "C3": 0.6, "C4": 0.52, "C5": 0.68, "C6": 0.5, "N1": -1.29, "N2": -1.3, "N3": -1.46, "N4": -1.45, "N5": -1.31, "H1": 0.11, "H2": 0.48, "H3": 0.45, "H4": 0.13, "H5": 0.09}, "mean_basin_volumes_Å3": {"Cu": 12.8, "C": 9.9, "N": 16.7, "H": 5.1}}, "structure": {"cell": {"a": 7.113, "b": 14.735, "c": 7.484, "beta": 92.36}, "sites": [["Cu", "4e", 0.0194, 0.0655, 0.0911], ["Cu", "4e", 0.4738, 0.0586, 0.6077], ["C", "4e", 0.0729, 0.7432, 0.9536], ["C", "4e", 0.1616, 0.0416, 0.8727], ["C", "4e", 0.1812, 0.6637, 0.935], ["C", "4e", 0.3242, 0.6731, 0.3616], ["C", "4e", 0.3388, 0.0466, 0.372], ["C", "4e", 0.4298, 0.7493, 0.8457], ["N", "4e", 0.1051, 0.239, 0.4923], ["N", "4e", 0.1456, 0.6749, 0.4137], ["N", "4e", 0.2089, 0.068, 0.2793], ["N", "4e", 0.2876, 0.0591, 0.7822], ["N", "4e", 0.3568, 0.6671, 0.8827], ["H", "4e", 0.1224, 0.5977, 0.9645], ["H", "4e", 0.1507, 0.1802, 0.4384], ["H", "4e", 0.1654, 0.2025, 0.9527], ["H", "4e", 0.382, 0.607, 0.3317], ["H", "4e", 0.4262, 0.2484, 0.1958]], "relaxed_in": "r²SCAN+rVV10", "starting_structure": "a measured one from the Crystallography Open Database"}, "ground_state": {"method": "r²SCAN+rVV10", "program": "our DFT code", "energy_above_hull_meV_per_atom": 219, "magnetic_order": "none"}, "notes_on_the_results": {"notes": ["The remaining notes are on the crystal's structure and ground state.", "Its volume ends 7% smaller and its cell's c ends 7% shorter than in the measured structure from which it began."]}, "run_times": {"this_property": ["Our DFT code, r²SCAN+rVV10 single point with Bader charges (72 atoms, 48 k-points): 45 s on 16 vCPUs (AMD EPYC)."]}}